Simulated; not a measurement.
{"formula": "Ca2Co2GeN", "space_group": "Immm", "property": "magnetic moments under pressure", "method": {"name": "r²SCAN, from cells of slightly less and more volume with the shape and atoms relaxed, at 0 K", "program": "dft", "known_error": "In our tests of r²SCAN on three strongly magnetic metals, the net moment's fall with pressure was within 12% of the measured one in two of them, but three times too small in YFe₂, and in 29 crystals whose d ln m/d ln V was 1 or more, another meta-GGA found no magnetic order in half, and typically differed by a factor of two in the rest."}, "notes": ["The remaining notes are on the crystal's structure and ground state.", "r²SCAN can give a metal moments that are too large, or that the real one lacks, and can choose the wrong order.", "r²SCAN puts the magnetic metals Cr, Fe and Co too low in energy beside many of their compounds, so this crystal's energy above the hull may be too high."], "values": {"log_moment_slope_with_log_volume": 2.55, "hydrostatic_bulk_modulus_GPa": 77.1}, "structure": {"cell": {"a": 3.924, "b": 6.006, "c": 8.779}, "sites": [["Ca", "4i", 0, 0, 0.317], ["Co", "4g", 0, 0.2084, 0], ["Ge", "2b", 0, 0.5, 0.5], ["N", "2d", 0.5, 0, 0.5]], "relaxed_in": "r²SCAN", "starting_structure": "a calculated one, made by putting other elements into a structure from the Materials Project or the Crystallography Open Database and relaxing it with the learned potential PET-OMat"}, "ground_state": {"method": "r²SCAN", "program": "dft", "energy_above_hull_meV_per_atom": 40, "magnetic_order": "antiferromagnetic"}, "notes_on_the_results": {"notes": ["With 2% less and more volume (steps of 0.02 in ln V), and the shape and atoms relaxed, in the same magnetic order, the pressure changes by +1.62 and −1.47 GPa, which is a bulk modulus of 77.1 GPa. Each 1% of volume changes a by 0.27%, b by 0.17% and c by 0.56%.", "The integral of the spin density's size, which is 0.43 μB per atom, changes by −5.22% when squeezed and by +4.98% when stretched, so d ln m/d ln V is 2.55."]}, "run_times": {"this_property": ["r²SCAN relaxation in a fixed cell, 7 runs (12 atoms, 480 k-points, spin-polarised): from 15 s (1 step) to 41 s (4 steps) on 16 vCPUs, summing to 3.8 min."]}}